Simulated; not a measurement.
{"material": "amorphous SiO₂/largely crystalline HfO₂ with an oxide layer of 50% In and 50% La, at 10.9×10¹⁴ cations/cm²", "family": "thinner and thicker dipole layers between amorphous silica and largely crystalline hafnia", "design": {"dopant": "In", "codopant": "La", "share": 50, "cations": 12}, "added_cations_1e14_per_cm2": {"In": 5.44, "La": 5.44}, "method": "Learned potentials made this structure. NEP89 quenched the two films, and PET-MAD relaxed them, and then, with every mass set to 25 u, melted the middle of the stack at 5000 K, held it at 3200 K for 4.5 ps, cooled it to 1400 K in 9 ps and then to 100 K, and relaxed it. r²SCAN at 500 eV (PAW, Γ point, dipole correction) then relaxed it for up to 12 steps, towards 0.12 eV/Å. Atoms tagged 0 stayed where the potentials put them, and those tagged 2 moved as one body. The undoped stacks' and crystalline oxides' values were calculated beforehand in the DFT code, with the same PAW files. A threshold shift is the vacuum step of a blank, which is the same stack with a layer of HfO₂, less this stack's. The blank's layer has as many cations as this one. What HSE06 adds to the blank is taken from a blank with eight. No cell was tested for whether bonds still join the silica to the hafnia.", "check_against_measurements": "At this dose the method failed its check. With La, Al and Y, mean shifts from the blank were 0.37 V off, where predicting no shift gives 0.29, though the three came out in the measured order. From the stack with no layer, which wasn't the check's zero, they were 0.20 V off. The measured values were interpolated or scaled from other doses, and the other elements and quantities are unchecked at this one. No measured shift was compared for In. Measured with La alone, in other stacks: −55 mV for each 10¹⁴/cm² (Suarez-Segovia et al., IEEE Electron Device Letters), and −0.35 V from a cap of unknown dose (Sato et al., VLSI Symposium 2008).", "limits": "There is no silicon channel, gate metal or fixed charge, and the layer was put at the interface by hand. The potentials have no explicit long-range electrostatics. PET-MAD's energies favour large dipoles more than r²SCAN's do, so it probably exaggerates differences between layers. The slab's free faces can set its gap. The melt's height is fixed by an assumed volume for each oxide, which the added thickness mostly repeats.", "note": "This is one small glass. Its step scatters from glass to glass by 0.6 to 1.2 V, depending on the layer, so only the mean of many is a prediction. A state's shares are as the DFT code divides it among the atoms, and another division would give other shares.", "zero_of_the_shifts": "The blank only adds HfO₂ to HfO₂, which should shift nothing, yet its vacuum step lies 0.41 ± 0.05 V from that of the stack with no layer, for an unknown cause. So the zero of these shifts is unsure by about that much, and those from the blank were mostly more negative than the measured ones.", "threshold_shift_of_all_cells_V": {"mean": -0.712, "standard_error": 0.066, "cells": 126, "mean_from_the_stack_with_no_layer": -0.309}, "r2SCAN": {"vacuum_step_hafnia_less_silica_eV": -0.85, "slab_gap_eV": 3.493, "highest_filled_state_shares": {"O": 0.94, "Si": 0.0, "Hf": 0.03, "In": 0.02, "La": 0.01}, "lowest_empty_state_shares": {"O": 0.56, "Si": 0.02, "Hf": 0.04, "In": 0.32, "La": 0.06}, "threshold_shift_V": -0.758, "largest_force_left_eV_per_angstrom": 0.301, "dopants": {"In": {"effective_coordination_number": 5.19, "oxygen_bond_angstrom": 2.158, "share_of_its_oxygens_on_Si": 0.16, "share_of_its_oxygens_on_Hf": 0.68}, "La": {"effective_coordination_number": 5.09, "oxygen_bond_angstrom": 2.42, "share_of_its_oxygens_on_Si": 0.56, "share_of_its_oxygens_on_Hf": 0.32}}, "Si_O_Si_bridges": 41, "oxygens_on_one_Si": 14, "O_O_bonds": 0}, "structure_from_the_learned_potentials": {"cell_angstrom": [10.5, 10.5, 31.0], "elements": "O Si O O O O Si O O O Si O O O Si O O Si O Si O Si O O O Si O Si Si O Si Si O O O O Si O O O O O Si O O O O O Si Si Si Si O O O O O O O O Si O O Si Si Si O O Si O Si O Hf O O O Hf Hf Hf O O O Hf Hf O O O Hf Hf O O Hf O O O O Hf O O Hf Hf Hf O O O O O O Hf O Hf O O O O O Hf O Hf Hf O Hf O Hf O O O O O O Hf O Hf O O O O O Hf Hf O O O O In La O O O O O O O O O O La O O La In O In La In O La O O In O O La In", "tags": "101011110110010110111010100010111101110000100001001010100100000101101100222222211122122112121111122112221122211121212121212121212211221212111211111111111111111111111111111111", "positions_angstrom": [[2.951, 6.97, 13.528], [9.276, 6.598, 8.948], [10.37, 3.365, 13.937], [2.996, 5.014, 5.231], [6.718, 2.82, 10.833], [6.502, 7.388, 12.181], [9.346, 8.177, 13.98], [8.462, 9.328, 13.286], [1.563, 6.036, 6.962], [8.636, 6.47, 10.461], [10.465, 2.147, 12.872], [9.256, 2.443, 7.515], [2.486, 1.594, 8.955], [10.308, 9.49, 18.22], [8.118, 1.306, 7.404], [7.329, 0.269, 11.237], [2.371, 3.084, 16.231], [5.619, 5.34, 8.502], [2.664, 0.231, 11.309], [3.426, 0.605, 9.935], [5.166, 2.94, 18.309], [3.418, 9.474, 7.485], [2.643, 4.119, 13.554], [8.483, 7.932, 8.429], [1.732, 10.415, 16.808], [4.455, 5.193, 5.934], [5.246, 6.572, 5.571], [1.819, 4.564, 6.298], [2.714, 0.687, 12.866], [4.248, 5.209, 7.592], [0.286, 0.377, 17.457], [1.022, 3.69, 10.415], [9.102, 1.307, 12.903], [0.697, 5.15, 10.957], [0.328, 7.123, 8.894], [7.32, 4.968, 12.12], [7.885, 0.265, 12.781], [2.627, 3.453, 10.938], [0.644, 3.569, 8.802], [4.739, 2.2, 7.648], [10.146, 8.079, 6.52], [4.772, 8.794, 6.909], [7.81, 6.537, 11.879], [6.522, 4.073, 7.983], [7.016, 1.912, 6.37], [3.622, 9.763, 9.088], [6.17, 6.789, 8.03], [4.951, 1.103, 10.237], [5.922, 2.996, 6.892], [5.887, 7.631, 6.656], [6.569, 1.309, 10.249], [8.675, 8.676, 7.004], [9.262, 8.0, 15.584], [8.685, 10.321, 7.053], [0.21, 2.586, 11.312], [0.257, 4.085, 6.195], [2.465, 3.141, 6.819], [8.9, 6.784, 13.127], [2.119, 8.528, 7.338], [7.323, 1.287, 8.819], [10.026, 3.853, 7.649], [3.101, 0.407, 6.752], [5.366, 3.873, 5.632], [2.653, 4.334, 15.215], [0.922, 7.451, 7.401], [6.167, 4.238, 11.269], [4.875, 4.191, 12.287], [9.201, 5.213, 8.049], [3.449, 3.405, 12.33], [5.564, 5.191, 10.092], [3.167, 1.871, 7.5], [7.318, 8.254, 6.166], [9.655, 2.49, 24.24], [8.3, 9.494, 25.7], [3.049, 5.99, 25.71], [8.3, 5.989, 25.701], [9.668, 5.988, 24.233], [6.998, 4.237, 25.339], [9.668, 9.491, 24.231], [10.236, 6.185, 18.011], [6.878, 2.558, 21.804], [9.52, 0.766, 20.21], [1.753, 7.739, 25.34], [7.005, 7.74, 25.331], [5.545, 0.841, 16.421], [8.241, 0.754, 23.75], [5.85, 2.492, 25.768], [0.068, 2.58, 20.204], [7.902, 7.791, 21.608], [2.992, 4.232, 23.759], [0.532, 1.852, 18.25], [1.745, 0.742, 25.347], [9.31, 6.028, 21.983], [4.065, 5.999, 22.161], [6.801, 6.062, 21.901], [9.258, 4.093, 20.001], [5.453, 9.725, 20.327], [0.597, 2.49, 25.769], [5.52, 4.237, 23.955], [5.383, 2.636, 20.388], [2.642, 4.175, 21.635], [4.415, 5.99, 24.237], [0.272, 4.237, 23.957], [5.86, 5.995, 25.76], [2.589, 7.391, 17.232], [9.411, 2.555, 22.072], [3.004, 7.742, 23.755], [5.519, 0.744, 23.955], [4.403, 2.491, 24.246], [1.515, 5.857, 21.826], [2.75, 0.604, 21.597], [1.189, 7.74, 20.058], [5.861, 9.488, 25.761], [5.082, 8.22, 15.452], [5.53, 7.741, 23.943], [6.604, 4.419, 20.042], [6.998, 0.743, 25.338], [5.105, 6.019, 18.322], [4.415, 9.492, 24.239], [9.026, 7.734, 17.604], [3.041, 2.493, 25.728], [2.522, 7.581, 21.74], [8.242, 4.231, 23.751], [8.021, 4.322, 21.632], [0.608, 5.993, 25.764], [9.357, 9.444, 22.097], [3.049, 9.493, 25.711], [4.112, 2.531, 22.09], [0.271, 0.744, 23.956], [2.99, 0.754, 23.76], [5.288, 6.101, 20.5], [3.714, 7.487, 20.125], [1.747, 4.237, 25.346], [8.292, 2.492, 25.719], [1.535, 9.442, 21.99], [0.282, 7.74, 23.946], [4.128, 0.981, 20.07], [8.255, 7.742, 23.746], [8.037, 0.844, 21.619], [0.045, 9.423, 20.433], [6.898, 9.628, 21.804], [0.607, 9.487, 25.762], [4.016, 4.362, 20.195], [1.401, 4.214, 19.778], [5.816, 7.912, 17.48], [10.214, 3.385, 16.336], [7.477, 9.286, 17.585], [6.681, 0.688, 13.739], [9.064, 7.904, 19.926], [4.181, 9.567, 21.955], [1.586, 2.325, 21.536], [1.227, 1.158, 13.307], [7.961, 3.031, 17.135], [6.338, 7.858, 20.095], [9.578, 0.876, 16.461], [3.766, 1.932, 12.874], [5.038, 6.448, 13.814], [6.673, 0.87, 19.895], [7.459, 6.459, 17.321], [2.908, 5.286, 18.032], [2.561, 8.77, 18.698], [3.356, 10.143, 13.926], [5.33, 10.159, 14.76], [0.814, 5.86, 13.046], [7.491, 0.897, 17.254], [4.033, 5.046, 15.651], [2.168, 8.38, 15.195], [1.811, 10.462, 19.76], [0.423, 8.212, 13.636], [6.661, 4.501, 17.881], [4.573, 9.441, 18.398], [1.338, 5.276, 15.459], [3.654, 1.346, 17.622], [10.481, 5.936, 20.11]]}, "structure_after_r2SCAN": {"cell_angstrom": [10.5, 10.5, 31.0], "elements": "O Si O O O O Si O O O Si O O O Si O O Si O Si O Si O O O Si O Si Si O Si Si O O O O Si O O O O O Si O O O O O Si Si Si Si O O O O O O O O Si O O Si Si Si O O Si O Si O Hf O O O Hf Hf Hf O O O Hf Hf O O O Hf Hf O O Hf O O O O Hf O O Hf Hf Hf O O O O O O Hf O Hf O O O O O Hf O Hf Hf O Hf O Hf O O O O O O Hf O Hf O O O O O Hf Hf O O O O In La O O O O O O O O O O La O O La In O In La In O La O O In O O La In", "tags": "101011110110010110111010100010111101110000100001001010100100000101101100222222211122122112121111122112221122211121212121212121212211221212111211111111111111111111111111111111", "positions_angstrom": [[2.556, 7.674, 13.182], [9.276, 6.598, 8.948], [10.197, 3.402, 13.751], [2.996, 5.014, 5.231], [6.671, 2.881, 10.825], [6.328, 7.417, 11.864], [9.025, 8.531, 13.763], [7.843, 9.548, 13.4], [1.563, 6.036, 6.962], [8.69, 6.554, 10.492], [10.413, 2.153, 12.781], [9.256, 2.443, 7.515], [2.486, 1.594, 8.955], [10.015, 10.194, 17.876], [8.118, 1.306, 7.404], [7.205, 0.279, 11.148], [2.013, 3.777, 15.914], [5.619, 5.34, 8.502], [2.683, 0.34, 11.327], [3.417, 0.622, 9.924], [4.769, 3.701, 17.891], [3.418, 9.474, 7.485], [2.418, 4.636, 13.19], [8.483, 7.932, 8.429], [1.406, 11.107, 16.457], [4.455, 5.193, 5.934], [5.246, 6.572, 5.571], [1.819, 4.564, 6.298], [2.664, 0.924, 12.837], [4.248, 5.209, 7.592], [-0.037, 1.084, 17.106], [1.045, 3.733, 10.368], [9.108, 1.234, 12.671], [0.566, 5.173, 10.797], [0.328, 7.123, 8.894], [7.35, 5.027, 12.075], [7.685, 0.507, 12.685], [2.688, 3.681, 10.737], [0.644, 3.569, 8.802], [4.739, 2.2, 7.648], [10.146, 8.079, 6.52], [4.772, 8.794, 6.909], [7.684, 6.617, 11.803], [6.522, 4.073, 7.983], [7.016, 1.912, 6.37], [3.622, 9.763, 9.088], [6.17, 6.789, 8.03], [4.903, 1.191, 10.196], [5.922, 2.996, 6.892], [5.887, 7.631, 6.656], [6.509, 1.385, 10.206], [8.675, 8.676, 7.004], [9.388, 8.509, 15.344], [8.685, 10.321, 7.053], [0.37, 2.555, 11.263], [0.257, 4.085, 6.195], [2.465, 3.141, 6.819], [8.622, 7.031, 13.129], [2.119, 8.528, 7.338], [7.323, 1.287, 8.819], [10.026, 3.853, 7.649], [3.101, 0.407, 6.752], [5.366, 3.873, 5.632], [2.273, 4.953, 14.822], [0.922, 7.451, 7.401], [6.145, 4.307, 11.298], [4.838, 4.386, 12.286], [9.201, 5.213, 8.049], [3.353, 3.732, 12.205], [5.558, 5.217, 10.078], [3.167, 1.871, 7.5], [7.318, 8.254, 6.166], [9.249, 3.254, 23.797], [7.894, 10.258, 25.258], [2.644, 6.754, 25.267], [7.894, 6.753, 25.259], [9.262, 6.753, 23.79], [6.593, 5.001, 24.896], [9.262, 10.255, 23.789], [10.117, 6.907, 17.694], [6.487, 3.258, 21.323], [9.168, 1.503, 19.77], [1.347, 8.504, 24.897], [6.599, 8.504, 24.889], [5.384, 1.525, 16.112], [7.836, 1.518, 23.307], [5.444, 3.256, 25.325], [-0.297, 3.331, 19.779], [7.534, 8.541, 21.177], [2.586, 4.996, 23.316], [0.194, 2.566, 17.868], [1.34, 1.506, 24.904], [8.932, 6.773, 21.579], [3.703, 6.779, 21.72], [6.433, 6.817, 21.463], [8.902, 4.855, 19.597], [5.068, 10.44, 19.866], [0.192, 3.254, 25.327], [5.115, 5.002, 23.512], [4.979, 3.396, 19.942], [2.259, 4.917, 21.207], [4.01, 6.754, 23.795], [-0.134, 5.002, 23.514], [5.454, 6.759, 25.317], [2.243, 8.119, 16.75], [9.017, 3.298, 21.63], [2.598, 8.506, 23.313], [5.114, 1.508, 23.513], [3.998, 3.255, 23.804], [1.178, 6.635, 21.404], [2.39, 1.362, 21.158], [0.89, 8.516, 19.648], [5.455, 10.253, 25.319], [5.213, 8.642, 15.131], [5.125, 8.506, 23.501], [6.234, 5.148, 19.639], [6.593, 1.507, 24.896], [4.778, 6.693, 17.902], [4.009, 10.256, 23.797], [8.809, 8.369, 17.319], [2.636, 3.257, 25.285], [2.204, 8.376, 21.293], [7.837, 4.995, 23.308], [7.645, 5.054, 21.196], [0.203, 6.758, 25.321], [8.96, 10.212, 21.662], [2.643, 10.257, 25.269], [3.715, 3.284, 21.642], [-0.134, 1.508, 23.514], [2.585, 1.518, 23.318], [4.93, 6.834, 20.071], [3.417, 8.276, 19.672], [1.341, 5.001, 24.903], [7.886, 3.256, 25.276], [1.158, 10.219, 21.599], [-0.123, 8.505, 23.504], [3.82, 1.696, 19.642], [7.849, 8.506, 23.303], [7.676, 1.574, 21.164], [-0.279, 10.175, 20.043], [6.498, 10.386, 21.335], [0.202, 10.251, 25.32], [3.647, 5.118, 19.782], [1.055, 4.935, 19.398], [5.618, 8.529, 17.198], [9.805, 3.989, 15.912], [7.256, 9.902, 17.166], [6.538, 1.282, 13.477], [8.764, 8.616, 19.548], [3.788, 10.284, 21.508], [1.201, 3.054, 21.117], [1.129, 1.151, 13.33], [7.642, 3.686, 16.86], [6.019, 8.585, 19.624], [9.227, 1.519, 16.136], [3.52, 2.292, 12.882], [4.653, 7.086, 13.524], [6.387, 1.56, 19.327], [7.294, 7.069, 17.068], [2.52, 6.008, 17.603], [2.232, 9.514, 18.222], [3.36, 10.47, 13.931], [5.395, 10.607, 14.645], [0.633, 6.512, 12.521], [7.22, 1.551, 17.163], [3.623, 5.71, 15.279], [1.493, 9.088, 14.816], [1.497, 11.201, 19.354], [-0.066, 8.795, 13.038], [6.349, 5.175, 17.495], [4.273, 10.143, 17.924], [0.923, 5.866, 14.899], [3.416, 2.031, 17.097], [10.177, 6.675, 19.776]]}, "run_times": ["melt and quench of 2 cells with the learned potential PET-MAD, 64 runs (174 atoms): 2,218 to 4,965 s each on 4 vCPUs (AMD EPYC, Intel Xeon).", "r²SCAN relaxation, 128 runs (174 atoms): 149 to 1,180 s each on 16 vCPUs (AMD EPYC, Intel Xeon).", "HSE06 single point, 4 runs (174 atoms): 470 to 795 s each on 16 vCPUs (AMD EPYC, Intel Xeon)."]}